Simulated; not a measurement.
{"formula": "Rb2MgMnCl6", "space_group": "R-3m", "property": "orbital make-up of the electronic states", "method": {"name": "r²SCAN+U+rVV10 (U = 1.7 eV on Mn), with Löwdin's projections of the states", "program": "our DFT code", "known_error": "In our tests on eleven compounds of Cr to Ni, VASP's U, which acts on other orbitals than our DFT code's, gave the d states 1 to 9 points more of the valence edge, in one made the lowest empty state another band's, and moved the d states' centre up by up to 0.4 eV and the anion's p down by up to 0.6 in the five where those were compared, while another choice of orbitals often changes a share by 10 to 60% of itself."}, "notes": ["Our DFT code projects the states on free atoms' orbitals, made orthogonal by Löwdin's method, and our own script averages over energy, so counts and shares are approximate.", "A shell's centre is the mean energy of the middle 80% of its filled states, over all its element's atoms, and its marks are the means around their 10% and 90% points. Its count includes its share of the bonds, so a formally empty shell has one too.", "Energies are from the valence-band top, and states are counted down to −12 eV, or −17 for Rb 4p and Cl 3p. A shell may have gaps between its marks, so its centre is a mean and needn't be a level. Weight in a distant band can pull a mark far out, and the centre too.", "The U lowers the filled states of the shell that it acts on and raises the empty ones, so these figures depend on its size.", "The shares of the highest filled and the lowest empty state are means over any states that are degenerate with them. Those within 0.3 eV can differ, since a flatter band nearby can outweigh that state.", "The rest of the states lies in shells that aren't named, such as most elements' outer s, or in no orbital, as between the atoms. Most metals' empty p shells aren't projected on, so their neighbours' counts and shares take in part of that weight.", "These states are calculated without spin–orbit coupling, which would split Rb 4p.", "The remaining notes are on the crystal's structure and ground state.", "In our tests on five chlorides and bromides, the gap in r²SCAN with a U was up to 1.5 eV too narrow.", "r²SCAN+U+rVV10 can choose the wrong magnetic order, or give one to a crystal that really has none."], "values": {"filled_shells": {"Rb 4p": {"electrons_per_atom": 6.0, "centre_eV": -9.48, "lower_mark_eV": -9.5, "upper_mark_eV": -9.4}, "Mn 3d": {"electrons_per_atom": 5.2, "centre_eV": -2.84, "lower_mark_eV": -4.2, "upper_mark_eV": -0.7}, "Cl 3p": {"electrons_per_atom": 5.7, "centre_eV": -2.29, "lower_mark_eV": -3.9, "upper_mark_eV": -1.2}}, "shares_within_0.3_eV_of_the_valence_band_top_percent": {"Cl 3p": 63, "Mn 3d": 35, "the rest": 2}, "shares_within_0.3_eV_of_the_conduction_band_bottom_percent": {"Mn 3d": 90, "Cl 3p": 3, "the rest": 7}, "shares_of_the_highest_filled_state_percent": {"Cl 3p": 65, "Mn 3d": 33, "the rest": 1}, "shares_of_the_lowest_empty_state_percent": {"Mn 3d": 90, "Cl 3p": 2, "the rest": 8}}, "structure": {"cell": {"a": 7.059, "c": 35.593}, "sites": [["Rb", "6c", 0, 0, 0.1256], ["Rb", "6c", 0, 0, 0.291], ["Mg", "6c", 0, 0, 0.4131], ["Mn", "3a", 0, 0, 0], ["Mn", "3b", 0, 0, 0.5], ["Cl", "18h", 0.1624, 0.8376, 0.4564], ["Cl", "18h", 0.167, 0.833, 0.0409]], "relaxed_in": "r²SCAN+U+rVV10 (U = 1.7 eV on Mn)", "starting_structure": "a calculated one from the Alexandria database"}, "ground_state": {"method": "r²SCAN+U+rVV10", "program": "our DFT code", "energy_above_hull_meV_per_atom": 5, "magnetic_order": "antiferromagnetic"}, "notes_on_the_results": {"notes": ["The highest energy at which Rb 4p holds most of the states is −9.42 eV, and the next band begins 4.15 eV above that.", "The remaining notes are on the crystal's structure and ground state.", "The spins lie 7.1 Å or more apart and hardly couple, so they would be paramagnetic at all but the lowest temperatures."]}, "run_times": {"this_property": ["Our DFT code, r²SCAN+U+rVV10 single point with density of states (40 atoms, 36 k-points, 200-point k-mesh for the density of states, spin-polarised): 2.2 min on 16 vCPUs (AMD EPYC)."]}}